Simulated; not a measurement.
{"conductor": "Nb3Al (A15)", "space_group": "Pm-3n (223)", "shape": "a free-standing (100) film with both faces ending in Al and Nb", "atoms_in_the_bare_cut's_repeat": "Al6Nb17", "nominal_thickness_nm_at_r²SCAN's_lattice": 1.5, "series": ["The (100) films of Nb3Al (A15) with both faces ending in Al and Nb"], "about": "The ballistic conductance counts the channels that are open along the current, with the atoms at rest. It's the most that this perfect periodic structure could pass, with ideal contacts, and isn't a resistivity: a real line conducts far less once it's longer than a mean free path, and roughness can scatter its surface's states most.", "method": "Plane-wave PAW DFT in VASP, in r²SCAN, PBEsol, RPBE and PBEsol+SOC, at 450 eV, with the datasets Al and Nb_pv, about 15 Å of vacuum and no dipole correction. The structure is r²SCAN's, and in PBEsol and RPBE it's scaled evenly to that method's own bulk volume, without being relaxed again. PBEsol+SOC adds spin–orbit coupling to PBEsol's converged potential, without further self-consistency. The self-consistent run, which gives the work function, has a Gaussian smearing of 0.06 eV, and k-points that span 60 Å or more. In its fixed potential we took the bands and their slopes at 162 k-points in r²SCAN. Our own script then continued each level linearly across its cell of that mesh, found the chemical potential at 300 K, and averaged the number of open channels over the electrons' energies. The bulk's values are calculated likewise, along the same direction. The nominal thickness is that of a layer that holds the conductor's atoms at the bulk's mean volume for an atom. The excess energy is at 0 K, over as much of the bulk crystal as its atoms make, with the rest as Al metal. That is a lower bound, as the conductor may form a richer compound before it can stand beside that element. 1 fΩ m² is 10⁻¹⁵ Ω m², and one quantum is 77.5 µS.", "structure_found_by": "It's a flat cut through the crystal. It keeps r²SCAN's bulk lattice along its plane, in the shortest repeat. PBEsol relaxed all its atoms, both as cut and from a shaken start with no symmetry. The shaken one ended 0.011 eV lower, and r²SCAN then relaxed that. Longer repeats and other packings weren't searched, so it needn't be the lowest form, and a real film might reconstruct or break up. r²SCAN's relaxation has 0.1 eV of smearing, and k-points that span 40 Å or more. With those it also tried a start with parallel moments and one with mixed signs. The cell is 0.008 eV lower with moments, so it was relaxed again with them, and the other methods start from those. Each method's final run also started from larger moments, whose state is taken, with no further relaxation, if it's over 3 meV lower. Another magnetic order may be lower still.", "tests": "Our sums gave free electrons' exact conductance within 1% in one, two and three dimensions, but they can miscount at a node or a small gap, usually upwards, unless the mesh there is very fine. Several metals' bulk conductances are within about 1% of those that a second code, our DFT code, gave by another method, and CoSi's and CuAl2's within 3%. A finer mesh moved most tested bulks' by at most about 1%. In seven films, of Cu, Ru, Mo, NiAl, MoP, CoSi and NbAs, a cutoff of 600 eV, 5 Å more vacuum, denser k-points or a finer mesh for the bands moved r²SCAN's conductance by at most 1.1%, its excess energy by 0.4% and its work function by 0.03 eV (0.7%). ", "lab_check": "The conductance hasn't been checked against measurements. The work functions missed our check, on 24 clean faces of ten elements, in films of 1.5 nm or more, against Derry, Kern and Worth's recommended values (as arXiv:1902.07811 quotes them). On average r²SCAN's were 0.28 eV (5.9%) off, PBEsol's 0.20 eV (4.2%) and RPBE's 0.41 eV (8.7%), mostly too low, where our mark was 5%. Their changes between faces were 38 to 43% off, against a mark of 35%, though about 89% had the right sign.", "doubts": ["Some of these results are doubtful; see the notes after them."], "results": {"r²SCAN": {"ballistic_conductance_along": {"[010]": {"in_quanta_of_2e2_over_h_per_nm_of_width": 7.05, "per_area_of_the_cross_section_per_fOhm_m2": 0.365, "the_bulk's_per_fOhm_m2": 0.964, "over_the_bulk's": 0.379, "quanta_with_the_chemical_potential_shifted_by_eV": {"-0.2": 8.02, "-0.1": 7.09, "+0.1": 6.53, "+0.2": 6.49}, "percent_in_the_up_spin": 49, "conductivity_over_the_bulk's_if_all_states_had_one_lifetime": 0.198}, "[001]": {"in_quanta_of_2e2_over_h_per_nm_of_width": 7.06, "per_area_of_the_cross_section_per_fOhm_m2": 0.366, "the_bulk's_per_fOhm_m2": 0.964, "over_the_bulk's": 0.379, "quanta_with_the_chemical_potential_shifted_by_eV": {"-0.2": 8.03, "-0.1": 7.13, "+0.1": 6.5, "+0.2": 6.5}, "percent_in_the_up_spin": 49, "conductivity_over_the_bulk's_if_all_states_had_one_lifetime": 0.199}}, "density_of_states_at_the_chemical_potential_per_eV_and_atom_of_the_conductor": 1.18, "the_bulk's_density_of_states": 1.75, "work_function_eV": 4.2, "excess_energy_eV_per_atom": 0.288, "excess_energy_per_nominal_surface_J_m2": 1.96, "moments_in_the_atoms'_spheres_muB": {"least": -0.05, "most": 0.15, "sum": 0.15}}, "PBEsol": {"lengths_scaled_by": 0.9917, "ballistic_conductance_along": {"[010]": {"in_quanta_of_2e2_over_h_per_nm_of_width": 7.67, "per_area_of_the_cross_section_per_fOhm_m2": 0.401, "the_bulk's_per_fOhm_m2": 0.967, "over_the_bulk's": 0.414, "quanta_with_the_chemical_potential_shifted_by_eV": {"-0.2": 8.09, "-0.1": 7.65, "+0.1": 6.95, "+0.2": 7.13}, "conductivity_over_the_bulk's_if_all_states_had_one_lifetime": 0.224}, "[001]": {"in_quanta_of_2e2_over_h_per_nm_of_width": 7.73, "per_area_of_the_cross_section_per_fOhm_m2": 0.404, "the_bulk's_per_fOhm_m2": 0.967, "over_the_bulk's": 0.417, "quanta_with_the_chemical_potential_shifted_by_eV": {"-0.2": 8.08, "-0.1": 7.65, "+0.1": 6.94, "+0.2": 7.11}, "conductivity_over_the_bulk's_if_all_states_had_one_lifetime": 0.226}}, "density_of_states_at_the_chemical_potential_per_eV_and_atom_of_the_conductor": 1.31, "the_bulk's_density_of_states": 1.7, "work_function_eV": 4.28, "excess_energy_eV_per_atom": 0.3, "excess_energy_per_nominal_surface_J_m2": 2.08, "moments_in_the_atoms'_spheres_muB": "none"}, "RPBE": {"lengths_scaled_by": 1.0073, "ballistic_conductance_along": {"[010]": {"in_quanta_of_2e2_over_h_per_nm_of_width": 7.27, "per_area_of_the_cross_section_per_fOhm_m2": 0.374, "the_bulk's_per_fOhm_m2": 0.961, "over_the_bulk's": 0.389, "quanta_with_the_chemical_potential_shifted_by_eV": {"-0.2": 7.99, "-0.1": 7.49, "+0.1": 6.44, "+0.2": 6.38}, "conductivity_over_the_bulk's_if_all_states_had_one_lifetime": 0.204}, "[001]": {"in_quanta_of_2e2_over_h_per_nm_of_width": 7.3, "per_area_of_the_cross_section_per_fOhm_m2": 0.375, "the_bulk's_per_fOhm_m2": 0.961, "over_the_bulk's": 0.391, "quanta_with_the_chemical_potential_shifted_by_eV": {"-0.2": 8.0, "-0.1": 7.51, "+0.1": 6.46, "+0.2": 6.37}, "conductivity_over_the_bulk's_if_all_states_had_one_lifetime": 0.205}}, "density_of_states_at_the_chemical_potential_per_eV_and_atom_of_the_conductor": 1.36, "the_bulk's_density_of_states": 1.91, "work_function_eV": 4.05, "excess_energy_eV_per_atom": 0.256, "excess_energy_per_nominal_surface_J_m2": 1.72, "moments_in_the_atoms'_spheres_muB": "none"}, "PBEsol+SOC": {"lengths_scaled_by": 0.9917, "ballistic_conductance_along": {"[010]": {"in_quanta_of_2e2_over_h_per_nm_of_width": 7.47, "per_area_of_the_cross_section_per_fOhm_m2": 0.39, "the_bulk's_per_fOhm_m2": 0.904, "over_the_bulk's": 0.432, "quanta_with_the_chemical_potential_shifted_by_eV": {"-0.2": 7.99, "-0.1": 7.47, "+0.1": 6.74, "+0.2": 6.67}, "conductivity_over_the_bulk's_if_all_states_had_one_lifetime": 0.238}, "[001]": {"in_quanta_of_2e2_over_h_per_nm_of_width": 7.5, "per_area_of_the_cross_section_per_fOhm_m2": 0.392, "the_bulk's_per_fOhm_m2": 0.904, "over_the_bulk's": 0.433, "quanta_with_the_chemical_potential_shifted_by_eV": {"-0.2": 7.98, "-0.1": 7.47, "+0.1": 6.73, "+0.2": 6.64}, "conductivity_over_the_bulk's_if_all_states_had_one_lifetime": 0.239}}, "density_of_states_at_the_chemical_potential_per_eV_and_atom_of_the_conductor": 1.29, "the_bulk's_density_of_states": 1.67}}, "agreement_on_the_conductance_per_area": {"[010]": {"range_across_methods_as_percent_of_their_mean": 9, "it_is": "below the bulk's in every method"}, "[001]": {"range_across_methods_as_percent_of_their_mean": 10, "it_is": "below the bulk's in every method"}}, "inside_the_film": {"about": "In r²SCAN. The shares of the conductance along [010] weigh each state by its projections on the atoms' spheres, which favour d orbitals.", "layers": 11, "spacings_of_the_top_layers_in_the_bulk_and_here_A": [[1.301, 1.058], [1.301, 1.423], [1.301, 1.303]], "percent_of_the_conductance_by_layer_from_the_top": [["AlNb2", 10.4], ["Nb", 5.3], ["AlNb2", 10.4], ["Nb", 6.9], ["AlNb2", 13.2], ["Nb", 7.3], ["AlNb2", 13.8], ["Nb", 7.1], ["AlNb2", 9.4], ["Nb", 4.7], ["AlNb2", 11.4]]}, "structure_in_r²SCAN": {"repeat_A": [[5.2049, 0.0, 0.0], [0.0, 5.2049, 0.0]], "currents'_directions": {"[010]": [1.0, 0.0, 0.0], "[001]": [0.0, 1.0, 0.0]}, "atoms_A": [["Nb", 1.283, 0.034, 7.682], ["Nb", 3.937, 0.032, 7.666], ["Al", 2.6, 2.642, 7.559], ["Nb", -0.006, 2.621, 8.694], ["Nb", 2.616, 3.917, 10.12], ["Nb", 2.612, 1.312, 10.07], ["Al", 0.009, 0.007, 10.161], ["Nb", 0.016, 2.603, 11.42], ["Nb", 1.31, -0.039, 12.711], ["Nb", 3.895, 0.043, 12.675], ["Al", 2.601, 2.606, 12.699], ["Nb", -0.026, 2.64, 14.004], ["Nb", 2.565, 3.921, 15.334], ["Nb", 2.646, 1.301, 15.297], ["Al", 0.002, 0.009, 15.31], ["Nb", 0.005, 2.593, 16.589], ["Nb", 1.298, 0.002, 17.935], ["Nb", 3.898, -0.003, 17.893], ["Al", 2.602, 2.605, 17.848], ["Nb", -0.01, 2.625, 19.315], ["Nb", 2.583, 3.882, 20.344], ["Nb", 2.58, 1.333, 20.325], ["Al", -0.026, 0.018, 20.449]], "their_moments_muB": [0.15, 0.17, -0.01, -0.04, -0.02, -0.02, 0.0, -0.02, -0.04, -0.04, 0.0, 0.0, -0.04, -0.04, 0.0, -0.02, -0.02, -0.02, 0.0, -0.04, 0.17, 0.15, -0.01]}, "notes_on_the_results": {"doubts": ["It has moments in r²SCAN, unlike the bulk in these runs. r²SCAN tends to overestimate a metal's moments, so they may be too large or spurious.", "The methods differ by over half on the largest moment, which is part of their spread."]}, "run_times": ["r²SCAN relaxation of a bulk crystal, in VASP, 4 runs (1 to 8 atoms): 12 to 96 s each on 16 vCPUs (AMD EPYC).", "r²SCAN bands of a bulk crystal, in VASP (8 atoms): 322 s on 32 vCPUs (AMD EPYC).", "PBEsol relaxation of a bulk crystal, in VASP, 4 runs (1 to 8 atoms): 6 to 52 s each on 16 vCPUs (AMD EPYC).", "PBEsol bands of a bulk crystal, in VASP (8 atoms): 122 s on 32 vCPUs (Intel Xeon).", "RPBE relaxation of a bulk crystal, in VASP, 4 runs (1 to 8 atoms): 6 to 53 s each on 16 vCPUs (AMD EPYC).", "RPBE bands of a bulk crystal, in VASP (8 atoms): 113 s on 32 vCPUs (AMD EPYC).", "PBEsol bands with spin–orbit coupling of a bulk crystal, in VASP (8 atoms): 656 s on 32 vCPUs (AMD EPYC).", "PBEsol relaxation of a film, in VASP, 2 runs (23 atoms): 360 to 1,199 s each on 32 vCPUs (AMD EPYC, Intel Xeon).", "r²SCAN relaxation of a film, in VASP, 2 runs (23 atoms): 2,633 to 2,988 s each on 32 vCPUs (AMD EPYC, Intel Xeon).", "r²SCAN single point of a film, in VASP, 3 runs (23 atoms): 2,786 to 6,344 s each on 32 vCPUs (AMD EPYC, Intel Xeon).", "r²SCAN bands of a film, in VASP (23 atoms): 32,963 s on 32 vCPUs (Intel Xeon).", "r²SCAN single point of a bulk crystal, in VASP, 2 runs (1 to 8 atoms): 20 to 197 s each on 16 vCPUs (AMD EPYC).", "PBEsol bands of a film, in VASP (23 atoms): 3,807 s on 32 vCPUs (AMD EPYC).", "PBEsol single point of a film, in VASP (23 atoms): 1,768 s on 32 vCPUs (Intel Xeon).", "PBEsol single point of a bulk crystal, in VASP, 2 runs (1 to 8 atoms): 5 to 129 s each on 16 vCPUs (AMD EPYC).", "RPBE bands of a film, in VASP (23 atoms): 7,767 s on 32 vCPUs (AMD EPYC).", "RPBE single point of a film, in VASP (23 atoms): 2,256 s on 32 vCPUs (AMD EPYC).", "RPBE single point of a bulk crystal, in VASP, 2 runs (1 to 8 atoms): 37 to 91 s each on 16 vCPUs (AMD EPYC).", "PBEsol bands with spin–orbit coupling of a film, in VASP (23 atoms): 6,929 s on 32 vCPUs (AMD EPYC)."]}